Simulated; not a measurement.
{"formula": "YbCl2", "space_group": "Pbca", "property": "refractive index and optical absorption", "method": {"name": "r²SCAN with spin–orbit coupling, by independent particles, with the shift that would give HSE06's gap without the coupling, and without excitons, local fields or phonons", "program": "dft", "known_error": "We have no test on compounds of ytterbium, and in our tests on 54 other crystals with direct gaps over 1.2 eV, it missed the refractive index measured below the gap by 3% on average."}, "notes": ["Each transition is smeared by 0.1 eV, which limits how well an onset is placed.", "HSE06 puts ytterbium's filled 4f levels too high, so a gap that starts from them is too narrow, and far too narrow with the coupling.", "The remaining notes are on the crystal's structure and ground state.", "r²SCAN binds trivalent Yb too weakly, by about 0.6 eV for each Yb atom beyond its usual error, and divalent YbCl₂ by 0.4, in our tests against measurement.", "r²SCAN puts ytterbium's filled 4f states too high, so the real gap may be much wider than r²SCAN's.", "With spin–orbit coupling a gap in r²SCAN is usually too narrow, so it needn't be nearer the real one than the gap without."], "caution": "Some of these results are doubtful; see the notes after them.", "values": {"refractive_index_at_long_wavelengths": 1.86, "electronic_permittivity": 3.47, "refractive_index_at_589_nm": 1.93, "refractive_index_at_589_nm_by_polarisation": {"along a": 1.92, "along b": 1.93, "along c": 1.93}, "birefringence_at_long_wavelengths": 0.009, "birefringence_at_589_nm": 0.01, "abbe_number": 15, "onset_of_direct_absorption_at_1_per_μm_eV": 3.22, "onset_above_band_gap_eV": 0.22, "onset_of_direct_absorption_at_10_per_μm_eV": 3.42, "direct_absorption_at_589_nm_per_μm": 0, "efficiency_of_an_ideal_solar_cell_0.5_μm_thick_by_direct_absorption_percent": 2.8}, "structure": {"cell": {"a": 6.647, "b": 13.002, "c": 6.896}, "sites": [["Yb", "8c", 0.23, 0.1115, 0.0465], ["Cl", "8c", 0.0028, 0.0303, 0.7357], ["Cl", "8c", 0.1479, 0.706, 0.3858]], "relaxed_in": "r²SCAN", "starting_structure": "a calculated one from the Materials Project"}, "ground_state": {"method": "r²SCAN", "program": "dft", "energy_above_hull_meV_per_atom": 0, "magnetic_order": "none"}, "notes_on_the_results": {"notes": ["The shift to HSE06's gap, of 2.19 eV, is probably set by d or f levels. It would then be false for the other transitions, and this spectrum far from the real one.", "Every transition is moved up by 2.19 eV, which without the coupling would make the least direct gap 3.54 eV, as in HSE06. The coupling narrows r²SCAN's least direct gap by 0.54 eV, to 0.81 eV, which the shift makes 3.00 eV. It narrows r²SCAN's band gap by 0.54 eV, and the same change turns the 3.53 eV in HSE06 into 3.00 eV.", "The polarisations' onsets lie close together: their spread, from where one reaches 1 per μm to where all do, is 0.03 eV.", "Up to 10 eV, the mean ε₂, smoothed by 0.1 eV, has a peak of 1.9 at 3.7 eV.", "Sunlight (AM1.5G) offers 1.9 mA/cm² above the band gap of 3.00 eV, of which a film 500 nm thick on a mirror, with no reflection at its front, absorbs 1.1. With only the radiative loss of a perfect absorber with that gap, a film's efficiency would be 2.8%. That is as uncertain as the absorption near the edge.", "Without the coupling, by the same functional and shift, absorption would reach 1 per μm at 3.77 eV, which is 0.24 eV above its band gap of 3.53 eV; the index at 589 nm would be 1.88; the Abbe number would be 22.6; a film's efficiency would be 0.4%.", "The shift exceeds the unshifted direct gap with the coupling, so the strength of the absorption near the edge is uncertain. r²SCAN misplaces the f levels of Yb, so the transitions from or to them are unreliable.", "The remaining notes are on the crystal's structure and ground state.", "The ground state's band edges weren't searched for again with spin–orbit coupling, so its gap with that may be too wide."]}, "run_times": {"this_property": ["r²SCAN single point (24 atoms, 18 k-points): 18 s on 4 vCPUs (Intel Xeon Platinum 8488C).", "HSE06 single point with band energies (24 atoms, 24 k-points, bands at 6 k-points): 5.1 min on 32 vCPUs (AMD EPYC).", "r²SCAN+SOC single point with band energies (24 atoms, 18 k-points, with a search for the band edges over many further k-points): 36 s on 16 vCPUs (AMD EPYC).", "r²SCAN+SOC single point with independent-particle optics (24 atoms, 64 k-points, 512-point k-mesh for the optics, 298 empty bands): 1.8 h on 32 vCPUs (AMD EPYC).", "r²SCAN single point with independent-particle optics (24 atoms, 64 k-points, 512-point k-mesh for the optics, 301 bands): 1.9 min on 16 vCPUs (AMD EPYC).", "r²SCAN single point with independent-particle optics (24 atoms, 36 k-points, 18-point k-mesh for the optics, 301 bands, k·p interpolation between the k-points): 3.1 min on 4 vCPUs (AMD EPYC).", "Together these used 60 vCPU-hours."]}}